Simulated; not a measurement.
{"formula": "SrGe2", "space_group": "Pnma", "property": "electronic permittivity and Born charges", "method": {"name": "HSE06 perturbation theory, with the ions held, on the structure from r²SCAN", "program": "dft", "known_error": "In our tests of HSE06 on 19 crystals without moments, the electronic permittivity was typically 2% from the measured one, and at worst 35% too low."}, "notes": ["The structure's stability wasn't tested in HSE06.", "The remaining notes are on the crystal's structure and ground state.", "A real form can lie above another if it is made at high pressure or temperature. DFT can also misrank two forms, as r²SCAN puts rutile above anatase, and hcp Co above bcc."], "caution": "Some of these results are doubtful; see the notes after them.", "structure": {"cell": {"a": 8.783, "b": 6.586, "c": 11.247}, "sites": [["Sr", "4c", 0.0139, 0.25, 0.1964], ["Sr", "4c", 0.3489, 0.25, 0.9063], ["Ge", "4c", 0.199, 0.25, 0.4538], ["Ge", "4c", 0.436, 0.25, 0.5892], ["Ge", "8d", 0.1966, 0.0573, 0.6485]], "relaxed_in": "r²SCAN", "starting_structure": "a calculated one from the Materials Project"}, "values": {"electronic_permittivity": null, "refractive_index": null, "principal_refractive_indices": null, "birefringence": null, "reflectance_below_the_gap": null, "electronic_polarisability_Å3_per_formula_unit": null, "electronic_permittivity_tensor": null, "born_charges_e": null}, "ground_state": {"method": "r²SCAN", "program": "dft", "energy_above_hull_meV_per_atom": 16, "magnetic_order": "none"}, "notes_on_the_results": {"notes": ["Those differ slightly, which adds to the error of any difference between the runs, and can by itself fail a check.", "The numbers that follow are only as calculated, and are too unsure to count as results. The response to a field didn't converge with the k-points of our usual mesh, and no finer one was run.", "Electronic permittivity ε∞, with the ions held: 12.89 along a, 11.43 along b and 11.90 along c, with a mean of 12.07. Well below the gap and above the vibrations, the mean gives a refractive index of 3.475, and the birefringence is 0.210.", "Born charges in e, as means over directions: Sr1 +2.87 (principal values +2.22, +3.17 and +3.22), Sr2 +2.57 (principal values +2.20, +2.25 and +3.26), Ge1 −1.75 (principal values −2.71, −1.42 and −1.13), Ge2 −0.84 (principal values −1.58, −0.69 and −0.26), Ge3 −1.42 (principal values −2.13, −1.12 and −1.02).", "Where the gap without exact exchange is narrow or closed, as it is here, HSE06's electronic permittivity can be far off.", "The remaining notes are on the crystal's structure and ground state.", "The crystal lies 16 meV per atom above another structure of this formula, a measured one (COD 7221212) in space group P-3m1.", "At its size, the gap in r²SCAN is typically 20 to 40% too narrow, by our tests, and can be under half the real one."]}, "run_times": {"this_property": ["HSE06 single point (24 atoms, 18 k-points): 96 s on 16 vCPUs (Intel Xeon).", "HSE06 DFPT permittivity and Born charges with their ground state (24 atoms, 18 k-points): 51 min on 32 vCPUs (Intel Xeon).", "r²SCAN DFPT permittivity and Born charges with their ground state (24 atoms, 18 k-points): 5.0 min on 16 vCPUs (Intel Xeon).", "r²SCAN DFPT permittivity and Born charges with their ground state (24 atoms, 54 k-points, 128-point k-mesh for the density and further k-points of its own for the field's response): 18 s on one H100 GPU.", "Together these used 29 vCPU-hours and 18 s of an H100."]}}